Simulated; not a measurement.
{"formula": "Ta9VO25", "space_group": "I-4", "property": "Raman spectrum", "method": {"name": "harmonic modes at Γ, from force constants, Born charges and Raman tensors by perturbation theory in r²SCAN, with Placzek's formula for a powder's areas at 532 nm and 300 K, off resonance", "program": "The DFT code, with our own scripts for the modes, their symmetries and their areas", "known_error": "In our tests on 40 insulators, half of 110 measured Raman lines were met within 1.4%, and nine in ten within 7%; the line of largest area was the one that is measured strongest in 8 of 10 crystals (whose spectra we took from memory), and no efficiency was set against a measured one."}, "notes": ["Strongest means of largest area. Widths aren't calculated, and a narrow line may stand taller.", "Only a few kinds of bond are examined in naming a mode's motion, so it may also stretch others.", "Polar modes are given at their transverse frequencies, with only the Raman area that is scattered within about 15 cm⁻¹ of those. Their longitudinal and oblique waves scatter at other frequencies, and are left out of the lines, the total and the shares.", "The values leave out spin–orbit coupling.", "The remaining notes are on the crystal's structure and ground state.", "In our tests on thirteen oxides of pentavalent V, the gap in r²SCAN was from 13% narrower than the measured one to 30% wider, and more often wider."], "caution": "Some of these results are doubtful; see the notes after them.", "structure": {"cell": {"a": 15.734, "c": 3.828}, "sites": [["Ta", "2a", 0, 0, 0], ["Ta", "8g", 0.1033, 0.2201, 0.9984], ["Ta", "8g", 0.1184, 0.6764, 0.997], ["V", "2c", 0, 0.5, 0.25], ["O", "2b", 0, 0, 0.5], ["O", "8g", 0.0114, 0.7211, 0.9954], ["O", "8g", 0.052, 0.1157, 0], ["O", "8g", 0.0563, 0.4275, 0.4885], ["O", "8g", 0.1128, 0.2524, 0.4975], ["O", "8g", 0.1475, 0.6585, 0.5024], ["O", "8g", 0.1767, 0.7833, 0.0066]], "relaxed_in": "r²SCAN", "starting_structure": "a calculated one from the Materials Project"}, "values": {"lines_allowed_by_symmetry": 76, "strongest_line_cm-1": 661, "strongest_line_percent_of_area": 13, "strongest_line_efficiency_1e-9_per_cm_per_sr": 260, "total_efficiency_1e-9_per_cm_per_sr": 1900, "lines": [{"frequency_cm-1": 28, "symmetry": "B", "area_percent_of_strongest": null, "kinetic_energy_and_motion": "Ta 95%"}, {"frequency_cm-1": 57, "symmetry": "A", "area_percent_of_strongest": "<1", "kinetic_energy_and_motion": "Ta 91%"}, {"frequency_cm-1": 60, "symmetry": "E", "area_percent_of_strongest": 6, "kinetic_energy_and_motion": "Ta 92%"}, {"frequency_cm-1": 78, "symmetry": "B", "area_percent_of_strongest": 19, "kinetic_energy_and_motion": "Ta 90%"}, {"frequency_cm-1": 82, "symmetry": "A", "area_percent_of_strongest": 53, "kinetic_energy_and_motion": "Ta 90%"}, {"frequency_cm-1": 83, "symmetry": "E", "area_percent_of_strongest": "<1", "kinetic_energy_and_motion": "Ta 87%"}, {"frequency_cm-1": 93, "symmetry": "B", "area_percent_of_strongest": "<1", "kinetic_energy_and_motion": "Ta 81%, O 17%"}, {"frequency_cm-1": 102, "symmetry": "A", "area_percent_of_strongest": "<1", "kinetic_energy_and_motion": "Ta 94%"}, {"frequency_cm-1": 103, "symmetry": "E", "area_percent_of_strongest": 90, "kinetic_energy_and_motion": "Ta 95%"}, {"frequency_cm-1": 111, "symmetry": "A", "area_percent_of_strongest": 2, "kinetic_energy_and_motion": "O 90%"}, {"frequency_cm-1": 124, "symmetry": "B", "area_percent_of_strongest": "<1", "kinetic_energy_and_motion": "O 43%, V 40%, Ta 17%"}, {"frequency_cm-1": 137, "symmetry": "E", "area_percent_of_strongest": "<1", "kinetic_energy_and_motion": "O 55%, Ta 44%"}, {"frequency_cm-1": 149, "symmetry": "A", "area_percent_of_strongest": "<1", "kinetic_energy_and_motion": "Ta 78%, O 22%"}, {"frequency_cm-1": 151, "symmetry": "B", "area_percent_of_strongest": 3, "kinetic_energy_and_motion": "Ta 85%"}, {"frequency_cm-1": 166, "symmetry": "B", "area_percent_of_strongest": 2, "kinetic_energy_and_motion": "Ta 60%, O 40%"}, {"frequency_cm-1": 170, "symmetry": "E", "area_percent_of_strongest": "<1", "kinetic_energy_and_motion": "O 47%, Ta 47%"}, {"frequency_cm-1": 172, "symmetry": "B", "area_percent_of_strongest": "<1", "kinetic_energy_and_motion": "O 83%, Ta 15%"}, {"frequency_cm-1": 178, "symmetry": "A", "area_percent_of_strongest": 12, "kinetic_energy_and_motion": "O 68%, Ta 32%"}, {"frequency_cm-1": 181, "symmetry": "E", "area_percent_of_strongest": "<1", "kinetic_energy_and_motion": "O 58%, Ta 27%"}, {"frequency_cm-1": 184, "symmetry": "A", "area_percent_of_strongest": 17, "kinetic_energy_and_motion": "Ta 55%, O 45%"}, {"frequency_cm-1": 196, "symmetry": "E", "area_percent_of_strongest": "<1", "kinetic_energy_and_motion": "O 83%, Ta 17%"}, {"frequency_cm-1": 210, "symmetry": "E", "area_percent_of_strongest": 13, "kinetic_energy_and_motion": "O 94%"}, {"frequency_cm-1": 217, "symmetry": "B", "area_percent_of_strongest": 5, "kinetic_energy_and_motion": "O 55%, Ta 42%"}, {"frequency_cm-1": 223, "symmetry": "E", "area_percent_of_strongest": 2, "kinetic_energy_and_motion": "O 58%, Ta 40%"}, {"frequency_cm-1": 232, "symmetry": "B", "area_percent_of_strongest": 1, "kinetic_energy_and_motion": "O 81%, Ta 18%"}, {"frequency_cm-1": 235, "symmetry": "A", "area_percent_of_strongest": 2, "kinetic_energy_and_motion": "O 84%, Ta 16%"}, {"frequency_cm-1": 239, "symmetry": "B", "area_percent_of_strongest": 17, "kinetic_energy_and_motion": "O 66%, Ta 33%"}, {"frequency_cm-1": 240, "symmetry": "A", "area_percent_of_strongest": 5, "kinetic_energy_and_motion": "O 51%, Ta 49%"}, {"frequency_cm-1": 242, "symmetry": "E", "area_percent_of_strongest": 2, "kinetic_energy_and_motion": "Ta 59%, O 41%"}, {"frequency_cm-1": 250, "symmetry": "A", "area_percent_of_strongest": 13, "kinetic_energy_and_motion": "O 80%, Ta 20%"}, {"frequency_cm-1": 251, "symmetry": "E", "area_percent_of_strongest": 3, "kinetic_energy_and_motion": "O 57%, Ta 39%"}, {"frequency_cm-1": 257, "symmetry": "B", "area_percent_of_strongest": 1, "kinetic_energy_and_motion": "O 93%"}, {"frequency_cm-1": 259, "symmetry": "B", "area_percent_of_strongest": 10, "kinetic_energy_and_motion": "O 75%, Ta 25%"}, {"frequency_cm-1": 263, "symmetry": "E", "area_percent_of_strongest": 1, "kinetic_energy_and_motion": "O 88%"}, {"frequency_cm-1": 271, "symmetry": "E", "area_percent_of_strongest": 23, "kinetic_energy_and_motion": "O 88%"}, {"frequency_cm-1": 274, "symmetry": "B", "area_percent_of_strongest": 3, "kinetic_energy_and_motion": "O 98%"}, {"frequency_cm-1": 276, "symmetry": "A", "area_percent_of_strongest": 2, "kinetic_energy_and_motion": "O 97%"}, {"frequency_cm-1": 277, "symmetry": "A", "area_percent_of_strongest": 43, "kinetic_energy_and_motion": "O 93%"}, {"frequency_cm-1": 286, "symmetry": "E", "area_percent_of_strongest": 5, "kinetic_energy_and_motion": "O 92%"}, {"frequency_cm-1": 287, "symmetry": "A", "area_percent_of_strongest": 2, "kinetic_energy_and_motion": "O 95%"}, {"frequency_cm-1": 305, "symmetry": "E", "area_percent_of_strongest": "<1", "kinetic_energy_and_motion": "O 92%"}, {"frequency_cm-1": 315, "symmetry": "B", "area_percent_of_strongest": 3, "kinetic_energy_and_motion": "O 89%"}, {"frequency_cm-1": 323, "symmetry": "E", "area_percent_of_strongest": 1, "kinetic_energy_and_motion": "O 94%"}, {"frequency_cm-1": 341, "symmetry": "A", "area_percent_of_strongest": 5, "kinetic_energy_and_motion": "O 99%"}, {"frequency_cm-1": 356, "symmetry": "E", "area_percent_of_strongest": "<1", "kinetic_energy_and_motion": "O 96%"}, {"frequency_cm-1": 362, "symmetry": "A", "area_percent_of_strongest": 13, "kinetic_energy_and_motion": "O 92%"}, {"frequency_cm-1": 370, "symmetry": "B", "area_percent_of_strongest": 2, "kinetic_energy_and_motion": "O 92%"}, {"frequency_cm-1": 398, "symmetry": "B", "area_percent_of_strongest": "<1", "kinetic_energy_and_motion": "O 89%"}, {"frequency_cm-1": 410, "symmetry": "B", "area_percent_of_strongest": "<1", "kinetic_energy_and_motion": "O 91%"}, {"frequency_cm-1": 411, "symmetry": "E", "area_percent_of_strongest": "<1", "kinetic_energy_and_motion": "O 90%"}, {"frequency_cm-1": 412, "symmetry": "A", "area_percent_of_strongest": 4, "kinetic_energy_and_motion": "O 91%"}, {"frequency_cm-1": 443, "symmetry": "A", "area_percent_of_strongest": 9, "kinetic_energy_and_motion": "O 87%"}, {"frequency_cm-1": 447, "symmetry": "B", "area_percent_of_strongest": 8, "kinetic_energy_and_motion": "O 92%"}, {"frequency_cm-1": 458, "symmetry": "E", "area_percent_of_strongest": "<1", "kinetic_energy_and_motion": "O 81%"}, {"frequency_cm-1": 466, "symmetry": "E", "area_percent_of_strongest": "<1", "kinetic_energy_and_motion": "O 93%"}, {"frequency_cm-1": 476, "symmetry": "A", "area_percent_of_strongest": 12, "kinetic_energy_and_motion": "O 97%"}, {"frequency_cm-1": 485, "symmetry": "B", "area_percent_of_strongest": 6, "kinetic_energy_and_motion": "O 94%"}, {"frequency_cm-1": 510, "symmetry": "E", "area_percent_of_strongest": 3, "kinetic_energy_and_motion": "O 96%; stretches Ta–O"}, {"frequency_cm-1": 522, "symmetry": "B", "area_percent_of_strongest": "<1", "kinetic_energy_and_motion": "O 97%; stretches Ta–O"}, {"frequency_cm-1": 523, "symmetry": "A", "area_percent_of_strongest": 2, "kinetic_energy_and_motion": "O 97%; stretches Ta–O"}, {"frequency_cm-1": 543, "symmetry": "B", "area_percent_of_strongest": "<1", "kinetic_energy_and_motion": "O 99%; stretches Ta–O"}, {"frequency_cm-1": 653, "symmetry": "A", "area_percent_of_strongest": 18, "kinetic_energy_and_motion": "O 98%; stretches Ta–O"}, {"frequency_cm-1": 653, "symmetry": "B", "area_percent_of_strongest": "<1", "kinetic_energy_and_motion": "O 99%; stretches Ta–O"}, {"frequency_cm-1": 656, "symmetry": "A", "area_percent_of_strongest": 62, "kinetic_energy_and_motion": "O 97%; stretches Ta–O"}, {"frequency_cm-1": 661, "symmetry": "E", "area_percent_of_strongest": 100, "kinetic_energy_and_motion": "O 99%; stretches Ta–O"}, {"frequency_cm-1": 676, "symmetry": "E", "area_percent_of_strongest": "<1", "kinetic_energy_and_motion": "O 91%; stretches Ta–O"}, {"frequency_cm-1": 696, "symmetry": "B", "area_percent_of_strongest": 2, "kinetic_energy_and_motion": "O 84%; stretches Ta–O"}, {"frequency_cm-1": 734, "symmetry": "B", "area_percent_of_strongest": 11, "kinetic_energy_and_motion": "O 88%; stretches Ta–O"}, {"frequency_cm-1": 739, "symmetry": "E", "area_percent_of_strongest": 1, "kinetic_energy_and_motion": "O 85%; stretches Ta–O"}, {"frequency_cm-1": 862, "symmetry": "E", "area_percent_of_strongest": 1, "kinetic_energy_and_motion": "O 87%; stretches Ta–O"}, {"frequency_cm-1": 904, "symmetry": "B", "area_percent_of_strongest": 1, "kinetic_energy_and_motion": "O 94%; stretches Ta–O"}, {"frequency_cm-1": 915, "symmetry": "A", "area_percent_of_strongest": 82, "kinetic_energy_and_motion": "O 98%; stretches Ta–O"}, {"frequency_cm-1": 952, "symmetry": "A", "area_percent_of_strongest": 3, "kinetic_energy_and_motion": "O 99%; stretches Ta–O"}, {"frequency_cm-1": 1008, "symmetry": "B", "area_percent_of_strongest": 17, "kinetic_energy_and_motion": "O 95%; stretches Ta–O"}, {"frequency_cm-1": 1022, "symmetry": "E", "area_percent_of_strongest": "<1", "kinetic_energy_and_motion": "O 94%; stretches Ta–O"}, {"frequency_cm-1": 1030, "symmetry": "A", "area_percent_of_strongest": 19, "kinetic_energy_and_motion": "O 97%; stretches Ta–O"}], "optical_modes_by_where_symmetry_allows_them": {"Raman": "24A", "Raman and infrared": "26B + 26E"}, "mean_electronic_permittivity": 4.73}, "ground_state": {"method": "r²SCAN", "program": "dft", "energy_above_hull_meV_per_atom": 0, "magnetic_order": "none"}, "notes_on_the_results": {"notes": ["Its lines under 50 cm⁻¹ aren't counted among the strongest, in the shares or in the efficiencies. They lie close to the laser's own line, and their areas go nearly as the inverse square of an unsure frequency. As calculated, and in percent of the strongest line above 50 cm⁻¹, the area is under 1 at 28 cm⁻¹.", "The line at 103 cm⁻¹ is 90% as strong as the strongest, so a small error could make them change places.", "For the three strongest lines above 50 cm⁻¹, the sites with at least 15% of the kinetic energy are: O6 (50%) and O5 (46%) in the E line at 661 cm⁻¹; Ta2 (50%) and Ta3 (45%) in the E line at 103 cm⁻¹; O4 (71%) and O2 (17%) in the A line at 915 cm⁻¹. An element's sites are numbered in the structure's order.", "A separate calculation of its harmonic spectrum, by frozen waves, found no imaginary mode at its own wavevectors."]}, "run_times": {"this_property": ["r²SCAN DFPT Γ-point phonons, permittivity and Born charges with their ground state (35 atoms, 24 k-points, further k-points of its own for the field's response): 2.6 min on 16 vCPUs (AMD EPYC).", "r²SCAN DFPT Γ-point phonons with their ground state (35 atoms, 80 k-points): 4.8 min on 16 vCPUs (AMD EPYC).", "r²SCAN DFPT Raman tensors and χ⁽²⁾ with their ground state (35 atoms, 10 k-points, 40-point k-mesh for the density and further k-points of its own for the field's response): 3.7 min on 16 vCPUs (AMD EPYC).", "Together these used 3.0 vCPU-hours."]}}